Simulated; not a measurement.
{"formula": "CaNd2S2F4", "space_group": "I4/mmm", "property": "effective masses", "method": {"name": "r²SCAN without spin–orbit coupling or phonons, as the bare bands' conductivity masses, averaged over each edge's carriers at 300 K", "program": "Our DFT code and BoltzTraP2 26.3.1", "known_error": "We have no test with 4f electrons in the core, and in our tests against HSE06 with spin–orbit coupling, r²SCAN's mean masses were 8% off for the electrons of 12 semiconductors and 13% off for the holes of nine, which were mostly too light."}, "notes": ["A carrier's mass is the harmonic mean over directions.", "The distance to the next band is the least at one k-point, among the states within 0.1 eV of the edge.", "Real 4f levels, which are left out, can lie within the gap, and then take the place of a band edge.", "Spin–orbit coupling splits a degenerate valence top, and can make the holes' density-of-states mass lighter.", "Values are capped at 50 mₑ. A heavier mass is only rough, and the interpolation's noise can make it far too light.", "Coordinates of k are in the reciprocal axes of the conventional cell.", "The remaining notes are on the crystal's structure and ground state.", "Nd is calculated as trivalent, with its 4f electrons held in the core, so their moment and levels are left out. Its PAW file is pslibrary's, regenerated with an added f projector that was set by agreement with VASP.", "The gap in r²SCAN is usually too narrow, but the 4f levels that are left out, above all Pr's and Tb's, can really lie inside a wide gap, and make the real one narrower still."], "structure": {"cell": {"a": 3.918, "c": 19.333}, "sites": [["Ca", "2a", 0, 0, 0], ["Nd", "4e", 0, 0, 0.3482], ["S", "4e", 0, 0, 0.1967], ["F", "8g", 0, 0.5, 0.0687]], "relaxed_in": "r²SCAN", "starting_structure": "a calculated one, made by putting other elements into a structure from the Materials Project or the Crystallography Open Database and relaxing it with the learned potential PET-OMat"}, "values": {"electron_mass_mₑ": 0.45, "electron_masses_by_direction_mₑ": {"in the ab plane": 0.33, "along c": 1.5}, "electron_density_of_states_mass_mₑ": 0.53, "effective_density_of_conduction_states_at_300_K_per_cm3": 9.6e+18, "conduction_bottom_at": "zone-boundary point k = (0, 0, 1)", "distance_to_the_next_conduction_band_eV": 0.61, "hole_mass_mₑ": 0.63, "hole_masses_by_direction_mₑ": {"in the ab plane": 0.42, "along c": "over 50"}, "hole_density_of_states_mass_mₑ": 2.6, "effective_density_of_valence_states_at_300_K_per_cm3": 1e+20, "valence_top_at": "zone-boundary point k = (0, 0, 1)", "distance_to_the_next_valence_band_eV": 0.0}, "ground_state": {"method": "r²SCAN", "program": "our DFT code", "energy_above_hull_meV_per_atom": 0, "magnetic_order_without_4f_moments": "none"}, "notes_on_the_results": {"notes": ["Holes, whose edge lies at the zone-boundary point k = (0, 0, 1): 0.42 mₑ in the ab plane and 1200 along c, with a harmonic mean of 0.63. Their density-of-states mass, with all bands and valleys, is 2.57 mₑ. Two bands meet at the edge, to within 5 meV."]}, "run_times": {"this_property": ["Our DFT code, r²SCAN single point with band energies, 3 runs (9 atoms, 64 k-points): from 9 s (bands at 132 k-points) to 19 s (bands at 60 k-points) on 4 vCPUs, summing to 38 s.", "Our DFT code, r²SCAN single point with band energies, 4 runs (9 atoms, 64 k-points): from 4 s (bands at 246 k-points) to 13 s (bands at 320 k-points) on 16 vCPUs, summing to 34 s.", "BoltzTraP2, band interpolation and Boltzmann transport (9 atoms, 4 bands, 644 irreducible k-points): 24 s on 4 vCPUs (AMD EPYC).", "Together these used 13 vCPU-minutes."]}}